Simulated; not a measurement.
{"formula": "Sc3CoRu2Sn3", "space_group": "P-62m", "property": "Mössbauer parameters", "of": {"nucleus": "119Sn"}, "method": {"name": "r²SCAN", "program": "dft", "known_error": "In our tests its isomer shifts missed 27 measured ones by 0.12 mm/s on average, and its splittings were typically a quarter off, and too large for tin(II)."}, "notes": ["The parameters are for atoms at rest. Velocities are for the γ ray of 23.87 keV. The splitting has the sign of eQVzz, for the excited level's tabulated quadrupole moment Q of −132 mb (Stone, IAEA, INDC(NDS)-0833, 2021).", "The hyperfine field rests on the calculated magnetic order, leaves out its orbital and dipolar parts, and isn't given as a value. At Sb in Pd₂MnSb it was 15% too large (Phys. Rev. C 13, OSTI 7362589).", "The isomer shift is against CaSnO₃ or SnO₂, from the density at the nucleus by a straight line that is fitted to the measured shifts of 27 sites. How well it ranks similar crystals hasn't been tested.", "Spin–orbit coupling is left out, which can move the gradients at and beside Sn. In our tests it moved some heavy elements' by next to nothing, and Bi's in Bi₂Se₃ by over half.", "The gradients are those of the magnetic state, whose order, uneven filling of the orbitals or slight distortion can give a site a gradient or an asymmetry that the structure's symmetry forbids.", "The remaining notes are on the crystal's structure and ground state.", "r²SCAN puts the magnetic metals Cr, Fe and Co too low in energy beside many of their compounds, so one that has been made can seem unstable, most of all where that element is among its competing phases.", "r²SCAN can give a metal moments that are too large, or that the real one lacks, and can choose the wrong order."], "structure": {"cell": {"a": 7.478, "c": 3.363}, "sites": [["Sc", "3f", 0.3932, 0, 0], ["Co", "1a", 0, 0, 0], ["Ru", "2d", "1/3", "2/3", 0.5], ["Sn", "3g", 0.7309, 0, 0.5]], "relaxed_in": "r²SCAN", "starting_structure": "a calculated one from the Alexandria database"}, "values": {"sites": {"Sn": {"isomer_shift_mm_per_s": 1.67, "quadrupole_splitting_mm_per_s": -1.07, "Vzz_1e21_V_per_m2": 12.8, "asymmetry": 0.16, "Vzz_axis": "along c", "contact_hyperfine_field_T": null}}}, "ground_state": {"method": "r²SCAN", "program": "dft", "energy_above_hull_meV_per_atom": 70, "magnetic_order": "ferromagnetic"}, "notes_on_the_results": {"notes": ["At Sn the calculation gives a contact hyperfine field of +0.7 T, counted as positive along the crystal's net spin moment.", "By Löwdin's projections, Sn's valence shell holds 1.38 s and 3.02 p electrons, of which the p orbital along the axis of Vzz holds 0.92 electrons, and the two across it 1.05 each on average. These counts move charge from anions to cations, so they compare only between sites with like neighbours, and to about 0.03 electron. In our tests an imbalance of under 0.2 electron followed the gradient poorly. In a few test crystals an s electron was worth about +3.6 mm/s of shift, and a p electron −0.4."]}, "run_times": {"this_property": ["r²SCAN single point with electric field gradients, 2 runs (9 atoms, spin-polarised): 63 s (1,539 k-points) and 90 s (2,904 k-points) on 16 vCPUs (AMD EPYC).", "r²SCAN single point (9 atoms, 720 k-points, spin-polarised): 3.1 min on 4 vCPUs (AMD EPYC).", "Together these used 53 vCPU-minutes."]}}